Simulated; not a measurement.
{"formula": "Tl2SiS3", "space_group": "C2/m", "property": "relaxed structure and formation energy", "method": {"name": "r²SCAN+rVV10", "program": "our DFT code"}, "notes": ["A learned potential took the relaxation's first steps, and DFT finished it. No distortion of lower symmetry was looked for, except any that an order of spins or orbitals brings, so the crystal may be unstable against one.", "The values with spin–orbit coupling rest on a further run, with no atom moved. All the others leave it out. In our tests on six compounds, our DFT code and VASP differed by 0.01 eV per atom on average in the coupling's effect on the formation energy.", "The hull is built from a list of measured and predicted phases of these elements, in the same method. Most of those were relaxed by a learned potential and then loosely by DFT, which in a few left the potential's cell as it was.", "Without spin–orbit coupling, which lowers free atoms of Tl, Pb, Bi and Po, the cohesive energy is too high.", "A label such as Tl1 counts that element's sites, in the structure's order.", "The formation energy is relative to hcp Tl, diamond Si and orthorhombic S₈.", "The gap in r²SCAN+rVV10 is typically 20 to 30% too narrow, by our tests.", "With spin–orbit coupling a gap in r²SCAN+rVV10 is usually too narrow, so it needn't be nearer the real one than the gap without."], "structure": {"cell": {"a": 12.248, "b": 6.602, "c": 9.065, "beta": 121.58}, "sites": [["Tl", "4i", 0.1075, 0, 0.3925], ["Tl", "4i", 0.2999, 0, 0.1755], ["Si", "4i", 0.3891, 0, 0.8236], ["S", "4g", 0, 0.2553, 0], ["S", "4i", 0.201, 0, 0.7711], ["S", "4i", 0.4031, 0, 0.6039]], "relaxed_in": "r²SCAN+rVV10", "before_relaxation": {"source": "a calculated one from the Open Quantum Materials Database", "space_group": "C2/m", "cell": {"a": 12.84, "b": 6.708, "c": 9.37, "beta": 123.62}, "sites": [["Tl", "4i", 0.1052, 0, 0.3958], ["Tl", "4i", 0.311, 0, 0.1792], ["Si", "4i", 0.388, 0, 0.8257], ["S", "4g", 0, 0.2569, 0], ["S", "4i", 0.2065, 0, 0.7753], ["S", "4i", 0.3937, 0, 0.6056]]}}, "values": {"formation_energy_eV_per_atom": -0.686, "energy_above_hull_meV_per_atom": 5, "cohesive_energy_eV_per_atom": 3.81, "band_gap_eV": 2.13, "gap_is_direct": false, "least_direct_gap_eV": 2.14, "density_g_per_cm3": 5.67, "volume_Å3_per_atom": 26.02, "magnetic_order": "none", "formation_energy_with_spin_orbit_eV_per_atom": -0.635, "band_gap_with_spin_orbit_eV": 1.98, "least_direct_gap_with_spin_orbit_eV": 1.99, "dimensions_of_bonding": 3, "is_polar": false, "nearest_neighbours_Å": {"Si–S": 2.09, "Tl–S": 3.0}, "neighbours": {"Tl1": "7 S at 3.00 to 3.51 Å, 1 Si at 3.61 Å and 1 Tl at 3.78 Å", "Tl2": "7 S at 3.10 to 3.57 Å and 1 Tl at 3.78 Å [2 more S at 3.90 Å]", "Si": "4 S (2 at 2.09 and 2 at 2.18 Å) [SiS₄ tetrahedron, angles 96 to 114°]", "S1": "2 Si at 2.18 Å (84° apart) and 4 Tl (2 at 3.51 and 2 at 3.57 Å)", "S2": "1 Si at 2.09 Å and 5 Tl at 3.00 to 3.34 Å", "S3": "1 Si at 2.09 Å and 5 Tl at 3.09 to 3.40 Å"}, "shortest_distances_of_other_pairs_Å": {"Si–Si": 2.92}, "lowest_mixture_of_other_formulas": [{"formula": "Tl4SiS4", "space_group": "Cc", "share_of_atoms": 0.5, "formation_energy_eV_per_atom": -0.626, "structure_is_from": "the Materials Project"}, {"formula": "Tl2Si2S5", "space_group": "C2/c", "share_of_atoms": 0.5, "formation_energy_eV_per_atom": -0.734, "structure_is_from": "OQMD"}], "energy_above_that_mixture_meV_per_atom": -6}, "measured": ["Measured on Tl2SiS3 (P-1): band gap 2.6 eV.", "Measured on Tl2SiS3 (triclinic, P-1): density 5.57 g/cm³ (calculated from lattice parameters, X-ray)."], "notes_on_the_results": {"notes": ["Through its 7 S, Tl1 shares faces with 2 Tl, edges with 8 Tl and 3 Si, and corners with 4 Tl and 3 Si. Through its 7 S, Tl2 shares faces with 2 Tl, edges with 8 Tl and 2 Si, and corners with 4 Tl and 5 Si. Through its 4 S, Si shares edges with 5 Tl and 1 Si, and corners with 8 Tl.", "The crystal lies 5 meV per atom above another structure of this formula, one from the Materials Project in space group P-1. That structure has a formation energy of −0.691 eV per atom and 25.8 Å³ per atom, and is listed with 12 atoms in its primitive cell. On its own mesh of k-points, that structure's gap is 2.3 eV in r²SCAN+rVV10. The Materials Project or the COD lists a sample in that space group.", "No moments survive from a start with parallel spins.", "The band gap is indirect, from a point near k = (0, 0.52, 0) to a point near k = (0, 0.58, 0). At their nearest, the two edges' k-points lie 0.06 Å⁻¹ apart. The least direct gap lies at a point near k = (0, 0.55, 0). Here k is in the reciprocal axes of the conventional cell."], "on_the_method": {"known_error": "On compounds with a large volume per atom in our tests, it missed measured formation enthalpies by 0.06 eV per atom and volumes by 1.7% on average. Its competing phases and elements may have used any of our builds. Put on one zero, their energies agreed within 0.13 meV per atom in nine of ten, but about one magnetic run in fifty ended in another state."}}, "run_times": {"relaxation_and_ground_state": ["The learned potential PET-MAD, first guess at the structure, which DFT may not use (12 atoms): 10 s on 4 vCPUs (AMD EPYC).", "Our DFT code, r²SCAN+rVV10 single point, 2 runs (12 atoms): 11 s (3×3×3 k-mesh) and 22 s (36 k-points, spin-polarised) on 4 vCPUs (Intel Xeon).", "Our DFT code, r²SCAN+rVV10 relaxation, 2 runs (12 atoms): 11 s (36 k-points, 8 steps) and 21 s (120 k-points, 2 steps) on 16 vCPUs (Intel Xeon).", "Our DFT code, r²SCAN+rVV10 single point with band energies (12 atoms, 36 k-points, bands at 79 k-points): 8 s on 16 vCPUs (Intel Xeon).", "Our DFT code, r²SCAN+rVV10 single point with band energies, 2 runs (12 atoms, 36 k-points): 16 s (bands at 15 k-points) and 17 s (bands at 21 k-points) on 4 vCPUs (Intel Xeon).", "Our DFT code, r²SCAN+rVV10+SOC single point with band energies, 2 runs (12 atoms, 3×3×3 k-mesh): 5 s (bands at 15 k-points) and 19 s (with a search for the band edges over many further k-points) on 16 vCPUs.", "Together these used 22 vCPU-minutes."]}}